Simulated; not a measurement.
{"material": "amorphous SiO₂/largely crystalline HfO₂ with an oxide layer of Gd, at 3.6×10¹⁴ cations/cm²", "family": "thinner and thicker dipole layers between amorphous silica and largely crystalline hafnia", "design": {"dopant": "Gd", "codopant": null, "share": 50, "cations": 4}, "added_cations_1e14_per_cm2": {"Gd": 3.63}, "method": "Learned potentials made this structure. NEP89 quenched the two films, and PET-MAD relaxed them, and then, with every mass set to 25 u, melted the middle of the stack at 5000 K, held it at 3200 K for 4.5 ps, cooled it to 1400 K in 9 ps and then to 100 K, and relaxed it. r²SCAN in VASP at 420 eV (PAW, Γ point, dipole correction) then relaxed it for up to 12 steps, towards 0.12 eV/Å. Atoms tagged 0 stayed where the potentials put them, and those tagged 2 moved as one body. A threshold shift is the vacuum step of a blank, which is the same stack with a layer of HfO₂, less this stack's. The learned potential is poor for open 4f shells, so it melted Y in place of Gd, and only the DFT relaxation tells the two apart. There Gd is trivalent, with its 4f electrons held in the core, so their levels are left out of the gap. Our DFT code has no PAW file of Eu, Gd or Yb with 4f in the core, so VASP calculated these cells. The undoped ones are our DFT code's. The blank's layer has as many cations as this one. What HSE06 adds to the blank is taken from a blank with eight. No cell was tested for whether bonds still join the silica to the hafnia.", "check_against_measurements": "At this dose the method failed its check. With La, Al and Y, mean shifts from the blank were 0.165 V off, where predicting no shift gives 0.166, though the three came out in the measured order. From the stack with no layer, which wasn't the check's zero, they were 0.05 V off. The measured values were interpolated or scaled from other doses, and the other elements and quantities are unchecked at this one. Measured with Gd alone, in other stacks: about −0.35 V from a cap of unknown dose, though +0.11 V without the gate's silicon overlayer (Caraveo-Frescas et al., Applied Physics Letters, 2012).", "limits": "There is no silicon channel, gate metal or fixed charge, and the layer was put at the interface by hand. The potentials have no explicit long-range electrostatics. PET-MAD's energies favour large dipoles more than r²SCAN's do, so it probably exaggerates differences between layers. The slab's free faces can set its gap. The melt's height is fixed by an assumed volume for each oxide, which the added thickness mostly repeats.", "note": "This is one small glass. Its step scatters from glass to glass by 0.6 to 1.2 V, depending on the layer, so only the mean of many is a prediction. A state's shares are of its weight inside VASP's PAW spheres, and another division would give other shares.", "zero_of_the_shifts": "The blank only adds HfO₂ to HfO₂, which should shift nothing, yet its vacuum step lies 0.21 ± 0.05 V from that of the stack with no layer, for an unknown cause. So the zero of these shifts is unsure by about that much, and those from the blank were mostly more negative than the measured ones.", "threshold_shift_of_all_cells_V": {"mean": -0.266, "standard_error": 0.08, "cells": 127, "mean_from_the_stack_with_no_layer": -0.051}, "r2SCAN": {"vacuum_step_hafnia_less_silica_eV": -1.141, "slab_gap_eV": 4.015, "highest_filled_state_shares": {"O": 0.91, "Si": 0.0, "Hf": 0.09, "Gd": 0.01}, "lowest_empty_state_shares": {"O": 0.19, "Si": 0.0, "Hf": 0.81, "Gd": 0.0}, "threshold_shift_V": -0.728, "largest_force_left_eV_per_angstrom": 0.107, "dopants": {"Gd": {"effective_coordination_number": 5.01, "oxygen_bond_angstrom": 2.293, "share_of_its_oxygens_on_Si": 0.41, "share_of_its_oxygens_on_Hf": 0.71}}, "Si_O_Si_bridges": 41, "oxygens_on_one_Si": 14, "O_O_bonds": 0}, "structure_from_the_learned_potentials": {"cell_angstrom": [10.5, 10.5, 28.0], "elements": "O O O O Si O O Si Si Si O O Si O O O O Si Si O O O O O Si Si O Si O O O O O Si Si Si O Si Si Si Si O O O O O O Si O O O O O O O O O O Si Si Si O O Si O O Si O O O Si O O O Hf O O Hf O O O Hf O O Hf O Hf Hf O O O O Hf Hf Hf O O O Hf Hf O O O O O O O Hf Hf Hf Hf O O Hf Hf O O O O Hf O O Hf Hf O Hf O Hf O O O Hf O O O O O O Hf O O O O O O O O O Gd O O Gd Gd Gd", "tags": "0100101111100111011011101001101010000000011100100110101000010000011011102121121212222122211211122112222222111111122211111211211212121212222212111111111111", "positions_angstrom": [[6.782, 2.084, 7.703], [7.588, 8.282, 10.858], [2.41, 1.189, 8.501], [6.141, 0.869, 5.464], [0.769, 6.789, 11.513], [6.708, 7.78, 6.732], [1.445, 1.328, 15.901], [0.254, 1.238, 12.247], [9.87, 4.945, 9.899], [1.518, 2.47, 14.761], [3.975, 5.985, 13.031], [4.824, 8.987, 5.584], [7.979, 6.825, 7.15], [0.504, 7.662, 15.59], [4.509, 6.09, 10.324], [10.217, 7.744, 10.675], [10.348, 5.186, 8.385], [2.264, 0.441, 10.02], [8.676, 7.426, 10.093], [9.706, 1.882, 8.106], [1.016, 1.193, 10.767], [7.11, 0.131, 14.227], [8.565, 5.813, 10.322], [5.014, 4.557, 7.9], [3.454, 9.657, 12.557], [10.426, 5.354, 6.77], [1.465, 5.712, 6.318], [8.662, 2.495, 11.036], [2.085, 9.402, 9.543], [2.702, 5.34, 8.596], [9.486, 3.427, 10.059], [10.083, 3.88, 6.213], [10.171, 10.309, 12.632], [9.359, 0.531, 8.94], [7.016, 2.098, 6.09], [4.957, 0.007, 6.192], [5.346, 5.989, 5.642], [6.513, 0.741, 8.56], [1.21, 9.049, 8.224], [5.143, 7.518, 6.252], [9.977, 2.309, 6.559], [4.428, 8.386, 11.983], [9.634, 10.161, 15.458], [0.544, 5.272, 10.975], [9.336, 6.486, 6.274], [7.905, 10.429, 8.579], [3.315, 0.212, 11.285], [2.366, 6.455, 7.469], [0.948, 1.643, 6.224], [4.442, 10.341, 13.74], [5.858, 1.167, 9.997], [7.331, 5.355, 7.339], [8.674, 8.254, 13.676], [8.602, 1.874, 5.75], [4.506, 3.534, 10.101], [1.222, 7.476, 8.014], [6.362, 3.542, 5.69], [3.753, 7.246, 7.115], [2.174, 0.802, 6.904], [3.833, 6.819, 11.647], [5.979, 4.816, 6.62], [10.334, 9.829, 8.499], [5.356, 10.391, 7.789], [4.13, 4.898, 9.217], [1.809, 9.721, 6.876], [2.311, 7.135, 11.201], [5.589, 2.552, 10.854], [3.577, 0.885, 6.084], [8.928, 0.991, 10.451], [7.147, 3.038, 11.112], [8.146, 0.275, 15.481], [8.545, 7.534, 8.47], [7.644, 5.533, 20.71], [9.36, 0.363, 18.688], [2.392, 6.652, 21.007], [0.952, 5.579, 17.163], [9.518, 2.363, 12.422], [9.394, 1.4, 21.008], [8.581, 8.082, 17.914], [7.642, 8.059, 20.518], [9.558, 5.941, 18.934], [4.142, 4.068, 22.107], [4.134, 2.811, 20.524], [5.893, 8.024, 22.47], [2.392, 1.403, 21.008], [5.774, 6.312, 18.928], [5.895, 6.65, 21.002], [4.142, 9.317, 22.105], [2.395, 5.218, 22.536], [5.905, 3.389, 15.087], [3.043, 3.091, 14.672], [0.64, 8.058, 20.52], [2.967, 9.067, 18.62], [0.012, 7.364, 17.525], [6.224, 2.431, 17.236], [5.896, 5.216, 22.53], [0.641, 2.809, 20.525], [7.645, 3.985, 17.461], [5.358, 9.622, 15.615], [5.894, 1.401, 21.006], [9.394, 2.773, 22.478], [2.39, 8.025, 22.476], [5.893, 10.465, 22.533], [2.394, 10.467, 22.534], [4.142, 0.286, 20.714], [7.642, 2.808, 20.522], [2.495, 4.348, 18.96], [7.919, 7.087, 15.123], [7.58, 5.891, 18.057], [4.698, 2.068, 14.257], [3.947, 5.423, 18.167], [6.478, 6.499, 16.475], [0.572, 6.902, 13.128], [0.643, 9.314, 22.105], [7.644, 9.313, 22.103], [9.394, 10.463, 22.535], [9.051, 5.993, 16.38], [2.582, 7.076, 18.84], [0.492, 3.75, 14.933], [0.697, 0.786, 17.658], [5.091, 1.092, 16.029], [7.644, 0.284, 20.716], [0.597, 4.342, 18.732], [0.133, 8.873, 13.931], [9.392, 8.022, 22.473], [7.764, 9.839, 18.665], [6.043, 8.026, 14.469], [7.645, 4.067, 22.103], [1.12, 9.115, 17.778], [9.392, 5.216, 22.532], [4.941, 3.744, 17.793], [0.644, 4.065, 22.109], [0.08, 2.694, 17.839], [5.892, 2.776, 22.474], [7.201, 9.865, 16.599], [0.644, 0.282, 20.715], [0.645, 5.531, 20.716], [2.392, 2.775, 22.48], [9.395, 6.65, 21.003], [4.134, 8.061, 20.52], [6.36, 0.964, 18.671], [4.142, 5.535, 20.715], [7.587, 5.427, 14.223], [8.069, 1.8, 16.038], [4.204, 9.04, 17.117], [2.328, 0.615, 18.815], [3.566, 5.788, 16.186], [5.038, 2.286, 12.338], [1.618, 5.77, 15.07], [1.352, 1.748, 13.316], [2.112, 9.207, 13.302], [5.259, 5.535, 14.792], [8.722, 3.895, 15.475], [6.856, 9.087, 12.633]]}, "structure_after_r2SCAN": {"cell_angstrom": [10.5, 10.5, 28.0], "elements": "O O O O Si O O Si Si Si O O Si O O O O Si Si O O O O O Si Si O Si O O O O O Si Si Si O Si Si Si Si O O O O O O Si O O O O O O O O O O Si Si Si O O Si O O Si O O O Si O O O Hf O O Hf O O O Hf O O Hf O Hf Hf O O O O Hf Hf Hf O O O Hf Hf O O O O O O O Hf Hf Hf Hf O O Hf Hf O O O O Hf O O Hf Hf O Hf O Hf O O O Hf O O O O O O Hf O O O O O O O O O Gd O O Gd Gd Gd", "tags": "0100101111100111011011101001101010000000011100100110101000010000011011102121121212222122211211122112222222111111122211111211211212121212222212111111111111", "positions_angstrom": [[6.782, 2.084, 7.703], [7.588, 8.27, 10.779], [2.41, 1.189, 8.501], [6.141, 0.869, 5.464], [0.81, 6.829, 11.388], [6.708, 7.78, 6.732], [1.661, 1.348, 15.601], [0.354, 1.358, 12.161], [9.886, 4.936, 9.893], [1.708, 2.571, 14.552], [3.854, 6.08, 12.952], [4.824, 8.987, 5.584], [7.979, 6.825, 7.15], [0.731, 7.736, 15.395], [4.549, 6.098, 10.286], [10.237, 7.766, 10.578], [10.348, 5.186, 8.385], [2.268, 0.464, 9.987], [8.695, 7.411, 10.069], [9.706, 1.882, 8.106], [1.009, 1.26, 10.647], [7.291, 0.26, 14.036], [8.589, 5.804, 10.335], [5.014, 4.557, 7.9], [3.541, 9.712, 12.449], [10.426, 5.354, 6.77], [1.465, 5.712, 6.318], [8.672, 2.512, 11.021], [2.084, 9.417, 9.539], [2.702, 5.34, 8.596], [9.509, 3.418, 10.033], [10.083, 3.88, 6.213], [10.333, 10.429, 12.588], [9.359, 0.531, 8.94], [7.016, 2.098, 6.09], [4.957, 0.007, 6.192], [5.346, 5.989, 5.642], [6.513, 0.741, 8.56], [1.21, 9.049, 8.224], [5.143, 7.518, 6.252], [9.977, 2.309, 6.559], [4.456, 8.435, 11.824], [9.832, 10.25, 15.354], [0.579, 5.285, 10.935], [9.336, 6.486, 6.274], [7.905, 10.429, 8.579], [3.351, 0.289, 11.213], [2.366, 6.455, 7.469], [0.948, 1.643, 6.224], [4.587, 10.37, 13.59], [5.88, 1.158, 9.999], [7.331, 5.355, 7.339], [8.798, 8.414, 13.509], [8.602, 1.874, 5.75], [4.5, 3.528, 10.078], [1.222, 7.476, 8.014], [6.362, 3.542, 5.69], [3.753, 7.246, 7.115], [2.174, 0.802, 6.904], [3.826, 6.89, 11.544], [5.979, 4.816, 6.62], [10.334, 9.829, 8.499], [5.356, 10.391, 7.789], [4.13, 4.898, 9.217], [1.809, 9.721, 6.876], [2.331, 7.185, 11.017], [5.606, 2.566, 10.808], [3.577, 0.885, 6.084], [8.911, 0.996, 10.458], [7.16, 3.066, 11.061], [8.311, 0.315, 15.3], [8.545, 7.534, 8.47], [7.792, 5.451, 20.342], [9.51, 0.372, 18.402], [2.54, 6.57, 20.639], [1.084, 5.56, 16.853], [9.56, 2.427, 12.4], [9.542, 1.319, 20.64], [8.802, 8.093, 17.649], [7.79, 7.977, 20.15], [9.705, 5.898, 18.6], [4.29, 3.986, 21.739], [4.282, 2.73, 20.156], [6.041, 7.943, 22.102], [2.54, 1.321, 20.64], [5.939, 6.302, 18.585], [6.043, 6.569, 20.634], [4.29, 9.236, 21.737], [2.543, 5.136, 22.169], [6.128, 3.353, 14.876], [3.231, 3.207, 14.542], [0.788, 7.977, 20.153], [3.098, 9.062, 18.358], [0.218, 7.352, 17.276], [6.434, 2.448, 17.022], [6.044, 5.135, 22.163], [0.789, 2.727, 20.158], [7.805, 4.05, 17.154], [5.511, 9.62, 15.432], [6.042, 1.319, 20.639], [9.542, 2.692, 22.111], [2.538, 7.943, 22.108], [6.041, 10.383, 22.166], [2.542, 10.385, 22.167], [4.29, 0.204, 20.347], [7.79, 2.727, 20.155], [2.632, 4.306, 18.628], [8.033, 7.087, 14.779], [7.758, 5.941, 17.721], [4.824, 2.076, 14.187], [4.106, 5.391, 17.907], [6.637, 6.548, 16.157], [0.632, 6.989, 12.985], [0.791, 9.232, 21.738], [7.792, 9.231, 21.736], [9.542, 10.382, 22.167], [9.2, 6.061, 16.032], [2.678, 7.052, 18.508], [0.658, 3.815, 14.69], [0.832, 0.747, 17.308], [5.269, 1.075, 15.882], [7.792, 0.202, 20.349], [0.749, 4.3, 18.379], [0.253, 8.94, 13.813], [9.54, 7.94, 22.105], [7.942, 9.805, 18.376], [6.166, 8.088, 14.206], [7.793, 3.985, 21.736], [1.275, 9.125, 17.513], [9.54, 5.134, 22.165], [5.117, 3.759, 17.484], [0.792, 3.984, 21.742], [0.249, 2.65, 17.492], [6.04, 2.694, 22.107], [7.369, 9.831, 16.344], [0.792, 0.2, 20.348], [0.793, 5.449, 20.349], [2.54, 2.694, 22.112], [9.543, 6.568, 20.636], [4.282, 7.979, 20.153], [6.5, 0.937, 18.406], [4.29, 5.453, 20.348], [7.704, 5.441, 13.873], [8.224, 1.817, 15.901], [4.349, 9.023, 16.88], [2.47, 0.604, 18.478], [3.751, 5.828, 15.976], [5.069, 2.292, 12.278], [1.835, 5.835, 14.766], [1.552, 1.934, 13.067], [2.224, 9.246, 13.205], [5.384, 5.51, 14.547], [8.861, 3.9, 15.132], [6.877, 9.278, 12.438]]}, "run_times": ["melt and quench of 2 cells with the learned potential PET-MAD, 64 runs (154 atoms): 1,945 to 4,539 s each on 4 vCPUs (AMD EPYC, Intel Xeon).", "r²SCAN relaxation in VASP, 128 runs (154 atoms): 628 to 22,147 s each on 16 vCPUs (AMD EPYC, Intel Xeon).", "HSE06 single point in VASP, 4 runs (154 atoms): 990 to 1,889 s each on 16 vCPUs (AMD EPYC)."]}